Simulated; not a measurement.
{"formula": "Sc2GaN", "space_group": "R-3m", "property": "optical response and colour of a metal", "method": {"name": "r²SCAN", "program": "dft", "known_error": "In our tests on 21 metals, its reflectance near 633 nm missed the measured one by 4 percentage points in the median, but by 19 to 28 in copper, TiN and AuAl₂, and in an earlier test by 38 in VN."}, "notes": ["The spectrum is that of independent particles, without local fields or spin–orbit coupling. The free electrons' damping isn't calculated, but taken as 0.1 eV. The transitions between bands are smeared by 0.1 eV, and their lifetimes, which would smooth peaks and dips, are left out.", "A reflectance is a flat surface's at normal incidence, and the colour is that of its mirror reflection in daylight. They and ε are means over polarisations. The film is free-standing and has that mean ε, and the sunlight is AM1.5G. The sphere is far smaller than the wavelength, and a value for a range is a mean over photon energy.", "The lowest plasmon is taken as the first energy at which ε₁ rises through zero with an ε₂ under 2, or under 5 if that zero is sharp. The strongest peak of energy loss can lie far higher. Over 8 eV ε₁ often grazes zero, so the plasmon can be many eV wide, and another zero could have counted. Its energy hasn't been tested against measurement."], "values": {"unscreened_plasma_energy_of_free_electrons_eV": 4.58, "least_unscreened_plasma_energy_over_polarisations_eV": 3.56, "polarisation_of_plasmon_and_onset": "across c", "lowest_plasmon_eV": 13.73, "interband_onset_eV": null, "reflectance_percent": {"450 nm": 40, "550 nm": 47, "633 nm": 45, "650 nm": 45}, "permittivity_at_633_nm": {"ε1": 3.6, "ε2": 12}, "interband_ε2": {"0.5 eV": 11, "0.75 eV": 11, "1 eV": 11, "1.25 eV": 10, "1.5 eV": 13, "2 eV": 12, "3 eV": 9.6, "5 eV": 8.0}, "colour_CIELAB": {"L*": 74, "a*": -5, "b*": 6, "C*": 8}, "sunlight_absorbed_by_an_opaque_piece_percent": 51, "daylight_through_a_10_nm_film_percent": 32, "width_of_hyperbolic_range_eV": 0.0, "absorption_of_a_small_sphere_in_water_um2_per_um3": {"400 to 700 nm": 19, "700 to 1350 nm": 8.1}, "mean_interband_ε2_from_800_to_2500_nm": 11}, "structure": {"cell": {"a": 3.225, "c": 20.847}, "sites": [["Sc", "6c", 0, 0, 0.2258], ["Ga", "3a", 0, 0, 0], ["N", "3b", 0, 0, 0.5]], "relaxed_in": "r²SCAN", "starting_structure": "a guess, made by putting other elements into a known structure and scaling its cell"}, "ground_state": {"method": "r²SCAN", "program": "dft", "energy_above_hull_meV_per_atom": 86, "magnetic_order": "none"}, "notes_on_the_results": {"notes": ["The free electrons' plasma energy is 4.58 eV (5.0 across c and 3.6 along c). The plasmon is given for light polarised across c, where the crystal conducts best. That polarisation's ε₁ first rises through zero at 1.29 eV, but with an ε₂ of 15 that is too damped to count as a plasmon. The lowest zero that is sharp, or has little loss, is the plasmon at 13.73 eV.", "Up to 8 eV, the mean ε₂ of the transitions between bands has local peaks of 15 at 2.4 eV and 9.0 at 5.9 eV. For light polarised across c, the ε₂ of the transitions between bands is already over 1 at 0.3 eV, the lowest energy that is looked at, so no onset is given. A clear window, in which it stays under 1 just above the plasmon, is looked for only where the plasmon lies under 5 eV.", "At 633 nm, by axis, ε is −0.65 + 15i across c and 12 + 7.3i along c. Depending on the polarisation, it reflects 50% across c and 35% along c, a contrast of 14 points by the unrounded values.", "The absorption of a small sphere of it in water has no strong, clear peak between 0.5 and 5 eV, but rises to 52 μm² per μm³ by 5 eV. The sphere's plasmon needs ε₁ near −3.5 and a small ε₂.", "From 1.77 eV to 2.74 eV, ε₁ is negative for one polarisation and positive for another, and that is the widest of several such stretches. But to count as hyperbolic it has to be larger in size than ε₂ in both, and no such range is 0.05 eV wide. Within that stretch it comes nearest at 2.44 eV, where ε is −1.6 + 11i across c and 7.1 + 21i along c."]}, "run_times": {"this_property": ["r²SCAN single point with independent-particle optics (4 atoms, 1,323 k-points, 30 empty bands): 5.1 min on 4 vCPUs (Intel Xeon)."]}}